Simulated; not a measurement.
{"series": "S crossing amorphous conductors", "what_changes": "the host", "about": "These values are gathered from the members' own records, and the series may have further members that aren't given here. A pair of members is compared in the methods that have both. The methods disagree on it if two put it in opposite orders, each by more than any stated margin, and it's otherwise too close to tell if one is within that margin. Signs are counted likewise. A percentage is null where the mean size is within the margin. Agreement between methods doesn't show that they're right.", "quantities": [{"quantity": "the solution energy at a cell's lowest site, from the element's gas (or diamond, or α-boron), in eV"}, {"quantity": "the activation energy of permeation: the highest saddle on the lowest endless chain, from the element's gas (or diamond, or α-boron), in eV"}, {"quantity": "the activation energy of diffusion: the highest saddle on the lowest endless chain, over the lowest site, in eV", "methods_and_checks": [{"for": ["amorphous Co₅₅W₄₅"], "about": "Plane-wave PAW DFT in VASP 6.6.1, as means over periodic cells of 100 to 120 atoms that learned potentials quenched. The learned potential PET-OMat-S 1.0 mapped the guest's sites and hops. PBEsol chose among them, and relaxed the lowest site and the highest saddle. r²SCAN and RPBE are single points on those structures, scaled to their own volumes of the host, and may themselves prefer others. r²SCAN overstates this host's moments. No value includes vibrations, and the search can miss a lower site or chain. Between the cells of one glass, the activation energy of diffusion has a standard deviation of about 15%. The solution energy's is 0.06 eV for H in alloys and 0.2 eV in nitrides and carbides (of a typical 0.4 eV), 0.2 to 0.3 eV for N, O and F (about 10%), 0.3 to 0.4 eV for B, C and Cl (35 to 50%), and 0.2, 0.45 and 0.7 eV for He, S and Ar (about 20%). Br's is 0.7 eV, as large as its typical value. A smaller difference between two hosts may be chance. This sort of case hasn't been checked against measurements. For H in metallic glasses, the same calculation mostly gave barriers that were too high, by 30 to 80%, and too low a D."}, {"for": ["amorphous MoN", "amorphous Ru₅₀Ta₅₀", "amorphous TaN", "amorphous Ta₂N", "amorphous Ta₃₆Si₁₄N₅₀", "amorphous Ta₄N₅", "amorphous TiN", "amorphous TiSi", "amorphous Ti₃₅Al₁₅N₅₀", "amorphous Ti₃₅Si₂₂N₄₃", "amorphous Ti₃₇Al₂₇C₃₆", "amorphous Ti₄₂Si₈N₅₀", "amorphous WN", "amorphous WSi₂", "amorphous W₂N"], "about": "Plane-wave PAW DFT in VASP 6.6.1, as means over periodic cells of 100 to 120 atoms that learned potentials quenched. The learned potential PET-MAD-S 1.6 mapped the guest's sites and hops. r²SCAN chose among them, and relaxed the lowest site and the highest saddle. PBEsol and RPBE are single points on those structures, scaled to their own volumes of the host, and may themselves prefer others. No value includes vibrations, and the search can miss a lower site or chain. Between the cells of one glass, the activation energy of diffusion has a standard deviation of about 15%. The solution energy's is 0.06 eV for H in alloys and 0.2 eV in nitrides and carbides (of a typical 0.4 eV), 0.2 to 0.3 eV for N, O and F (about 10%), 0.3 to 0.4 eV for B, C and Cl (35 to 50%), and 0.2, 0.45 and 0.7 eV for He, S and Ar (about 20%). Br's is 0.7 eV, as large as its typical value. A smaller difference between two hosts may be chance. This sort of case hasn't been checked against measurements. For H in metallic glasses, the same calculation mostly gave barriers that were too high, by 30 to 80%, and too low a D."}], "members": [{"member": "amorphous Co₅₅W₄₅"}, {"member": "amorphous MoN", "note": "The mean activation energies are over only 2 of the 3 cells. Its record lists doubts.", "PBEsol": 3.53, "RPBE": 3.31}, {"member": "amorphous Ru₅₀Ta₅₀", "note": "Its record lists doubts.", "PBEsol": 2.29, "RPBE": 2.17}, {"member": "amorphous TaN", "note": "The mean activation energies are over only 2 of the 3 cells. Its record lists doubts.", "PBEsol": 4.48, "RPBE": 4.58}, {"member": "amorphous Ta₂N", "note": "Its record lists doubts.", "PBEsol": 3.76, "RPBE": 3.52}, {"member": "amorphous Ta₃₆Si₁₄N₅₀", "note": "The mean activation energies are over only 1 of the 3 cells. Its record lists doubts.", "PBEsol": 3.36, "RPBE": 3.49}, {"member": "amorphous Ta₄N₅", "note": "The mean activation energies are over only 2 of the 3 cells. Its record lists doubts.", "PBEsol": 3.95, "RPBE": 3.91}, {"member": "amorphous TiN", "note": "Its record lists doubts.", "PBEsol": 4.86, "RPBE": 4.53}, {"member": "amorphous TiSi", "note": "Its record lists doubts.", "PBEsol": 2.8, "RPBE": 2.52}, {"member": "amorphous Ti₃₅Al₁₅N₅₀", "note": "Its record lists doubts.", "PBEsol": 4.41, "RPBE": 4.16}, {"member": "amorphous Ti₃₅Si₂₂N₄₃", "note": "Its record lists doubts.", "PBEsol": 3.31, "RPBE": 3.21}, {"member": "amorphous Ti₃₇Al₂₇C₃₆", "note": "Its record lists doubts.", "PBEsol": 2.14, "RPBE": 2.03}, {"member": "amorphous Ti₄₂Si₈N₅₀", "note": "Its record lists doubts.", "PBEsol": 3.73, "RPBE": 3.5}, {"member": "amorphous WN", "note": "Its record lists doubts.", "PBEsol": 4.55, "RPBE": 4.51}, {"member": "amorphous WSi₂", "note": "Its record lists doubts.", "PBEsol": 3.22, "RPBE": 3.09}, {"member": "amorphous W₂N", "note": "The mean activation energies are over only 2 of the 3 cells. Its record lists doubts.", "PBEsol": 3.65, "RPBE": 3.51}]}]}